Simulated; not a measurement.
{"series": "Ions by the loss of NCO from MH2(NCO), in the gas", "what_changes": "the central atom, M", "about": "These values are gathered from the members' own records, and the series may have further members that aren't given here. A pair of members is compared in the methods that have both. The methods disagree on it if two put it in opposite orders, each by more than any stated margin, and it's otherwise too close to tell if one is within that margin. Signs are counted likewise. A percentage is null where the mean size is within the margin. Agreement between methods doesn't show that they're right.", "quantities": [{"quantity": "the threshold at 0 K of dissociative attachment, with the electron on what is lost, in eV", "methods_and_checks": ["A threshold is the least energy that an electron has to bring for the parts at rest, with no barrier or resonance calculated, and a negative one means that the step gives out energy. Single points in PySCF, in a triple-zeta basis with diffuse functions (quadruple zeta for CCSD(T)), on ωB97X-D3(BJ) structures, with a shared spin–orbit shift and, unless the value is vertical, zero-point energy. A member may never have been made. Each ion has the lowest form that any start reached. Other isomers weren't searched for, and may lie lower. Thresholds of attachment aren't checked against measurements."], "members": [{"member": "e⁻ + BH2(NCO) → BH2 + NCO⁻", "ωB97M-V": 2.46, "PBE0-D3(BJ)": 2.46, "r²SCAN-D4": 2.38, "B2GP-PLYP-D3(BJ)": 2.36, "CCSD(T)": 2.29}, {"member": "e⁻ + AlH2(NCO) → AlH2 + NCO⁻", "ωB97M-V": 1.9, "PBE0-D3(BJ)": 1.78, "r²SCAN-D4": 1.8, "B2GP-PLYP-D3(BJ)": 1.85, "CCSD(T)": 1.78}, {"member": "e⁻ + SiH2(NCO) → SiH2 + NCO⁻", "ωB97M-V": 0.39, "PBE0-D3(BJ)": 0.77, "r²SCAN-D4": 0.9, "B2GP-PLYP-D3(BJ)": 0.59, "CCSD(T)": 0.38}, {"member": "e⁻ + PH2(NCO) → PH2 + NCO⁻", "ωB97M-V": 0.11, "PBE0-D3(BJ)": 0.13, "r²SCAN-D4": 0.04, "B2GP-PLYP-D3(BJ)": 0.03, "CCSD(T)": -0.04}, {"member": "e⁻ + AsH2(NCO) → AsH2 + NCO⁻", "ωB97M-V": -0.34, "PBE0-D3(BJ)": -0.25, "r²SCAN-D4": -0.31, "B2GP-PLYP-D3(BJ)": -0.33, "CCSD(T)": -0.41}, {"member": "e⁻ + SbH2(NCO) → SbH2 + NCO⁻", "ωB97M-V": -0.35, "PBE0-D3(BJ)": -0.26, "r²SCAN-D4": -0.3, "B2GP-PLYP-D3(BJ)": -0.31, "CCSD(T)": -0.38}], "agreement": {"margin": 0.05, "all methods": {"on_each_member's_sign": {"agree": 5, "disagree": 0, "too_close_to_tell": 1}, "on_each_pair's_order": {"agree": 14, "disagree": 0, "too_close_to_tell": 1}}, "PBE0-D3(BJ) against ωB97M-V": {"on_each_member's_sign": {"agree": 6, "disagree": 0}, "on_each_pair's_order": {"agree": 14, "disagree": 0, "too_close_to_tell": 1}, "mean_difference": 0.0767, "mean_absolute_difference_as_percent_of_the_mean_size": 12.6, "mean_absolute_difference_in_changes_between_members_as_percent_of_their_mean_size": 13.5}, "r²SCAN-D4 against ωB97M-V": {"on_each_member's_sign": {"agree": 5, "disagree": 0, "too_close_to_tell": 1}, "on_each_pair's_order": {"agree": 14, "disagree": 0, "too_close_to_tell": 1}, "mean_difference": 0.0567, "mean_absolute_difference_as_percent_of_the_mean_size": 15.1, "mean_absolute_difference_in_changes_between_members_as_percent_of_their_mean_size": 16.8}, "B2GP-PLYP-D3(BJ) against ωB97M-V": {"on_each_member's_sign": {"agree": 5, "disagree": 0, "too_close_to_tell": 1}, "on_each_pair's_order": {"agree": 14, "disagree": 0, "too_close_to_tell": 1}, "mean_difference": 0.00333, "mean_absolute_difference_as_percent_of_the_mean_size": 8.6, "mean_absolute_difference_in_changes_between_members_as_percent_of_their_mean_size": 9.1}, "CCSD(T) against ωB97M-V": {"on_each_member's_sign": {"agree": 5, "disagree": 0, "too_close_to_tell": 1}, "on_each_pair's_order": {"agree": 14, "disagree": 0, "too_close_to_tell": 1}, "mean_difference": -0.0917, "mean_absolute_difference_as_percent_of_the_mean_size": 9.9, "mean_absolute_difference_in_changes_between_members_as_percent_of_their_mean_size": 5.7}}}, {"quantity": "the threshold at 0 K of dissociative ionisation, in eV", "methods_and_checks": ["A threshold is the least energy that an electron has to bring for the parts at rest, with no barrier or resonance calculated, and a negative one means that the step gives out energy. Single points in PySCF, in a triple-zeta basis with diffuse functions (quadruple zeta for CCSD(T)), on ωB97X-D3(BJ) structures, with a shared spin–orbit shift and, unless the value is vertical, zero-point energy. A member may never have been made. Each ion has the lowest form that any start reached. Other isomers weren't searched for, and may lie lower. The check that follows covers only the members that are marked as within it. On 16 measured thresholds of dissociative ionisation (of halomethanes, three hydrides and three carbonyls), ωB97M-V is off by a mean of 0.25 eV (2.1%), which passes the limit of 3% that was set beforehand, as do its trends."], "members": [{"member": "e⁻ + BH2(NCO) → BH2⁺ + NCO + 2 e⁻", "ωB97M-V": 14.1, "PBE0-D3(BJ)": 14.3, "r²SCAN-D4": 14.27, "B2GP-PLYP-D3(BJ)": 14.16, "CCSD(T)": 14.09}, {"member": "e⁻ + AlH2(NCO) → AlH2⁺ + NCO + 2 e⁻", "ωB97M-V": 12.35, "PBE0-D3(BJ)": 12.41, "r²SCAN-D4": 12.44, "B2GP-PLYP-D3(BJ)": 12.5, "CCSD(T)": 12.46}, {"member": "e⁻ + SiH2(NCO) → SiH2⁺ + NCO + 2 e⁻", "ωB97M-V": 12.92, "PBE0-D3(BJ)": 13.12, "r²SCAN-D4": 13.12, "B2GP-PLYP-D3(BJ)": 13.08, "CCSD(T)": 13.07}, {"member": "e⁻ + PH2(NCO) → PH2⁺ + NCO + 2 e⁻", "ωB97M-V": 13.28, "PBE0-D3(BJ)": 13.54, "r²SCAN-D4": 13.55, "B2GP-PLYP-D3(BJ)": 13.42, "CCSD(T)": 13.33}, {"member": "e⁻ + AsH2(NCO) → AsH2⁺ + NCO + 2 e⁻", "ωB97M-V": 12.45, "PBE0-D3(BJ)": 12.66, "r²SCAN-D4": 12.71, "B2GP-PLYP-D3(BJ)": 12.62, "CCSD(T)": 12.52}, {"member": "e⁻ + SbH2(NCO) → SbH2⁺ + NCO + 2 e⁻", "ωB97M-V": 11.77, "PBE0-D3(BJ)": 11.89, "r²SCAN-D4": 11.92, "B2GP-PLYP-D3(BJ)": 11.9, "CCSD(T)": 11.79}], "agreement": {"margin": 0.05, "all methods": {"on_each_member's_sign": {"agree": 6, "disagree": 0}, "on_each_pair's_order": {"agree": 15, "disagree": 0}}, "PBE0-D3(BJ) against ωB97M-V": {"on_each_member's_sign": {"agree": 6, "disagree": 0}, "on_each_pair's_order": {"agree": 15, "disagree": 0}, "mean_difference": 0.175, "mean_absolute_difference_as_percent_of_the_mean_size": 1.4, "mean_absolute_difference_in_changes_between_members_as_percent_of_their_mean_size": 8.5}, "r²SCAN-D4 against ωB97M-V": {"on_each_member's_sign": {"agree": 6, "disagree": 0}, "on_each_pair's_order": {"agree": 15, "disagree": 0}, "mean_difference": 0.19, "mean_absolute_difference_as_percent_of_the_mean_size": 1.5, "mean_absolute_difference_in_changes_between_members_as_percent_of_their_mean_size": 8.5}, "B2GP-PLYP-D3(BJ) against ωB97M-V": {"on_each_member's_sign": {"agree": 6, "disagree": 0}, "on_each_pair's_order": {"agree": 15, "disagree": 0}, "mean_difference": 0.135, "mean_absolute_difference_as_percent_of_the_mean_size": 1.1, "mean_absolute_difference_in_changes_between_members_as_percent_of_their_mean_size": 4.4}, "CCSD(T) against ωB97M-V": {"on_each_member's_sign": {"agree": 6, "disagree": 0}, "on_each_pair's_order": {"agree": 15, "disagree": 0}, "mean_difference": 0.065, "mean_absolute_difference_as_percent_of_the_mean_size": 0.5, "mean_absolute_difference_in_changes_between_members_as_percent_of_their_mean_size": 7.3}}}, {"quantity": "the threshold at 0 K of dissociative attachment, with the electron on what remains, in eV", "methods_and_checks": ["A threshold is the least energy that an electron has to bring for the parts at rest, with no barrier or resonance calculated, and a negative one means that the step gives out energy. Single points in PySCF, in a triple-zeta basis with diffuse functions (quadruple zeta for CCSD(T)), on ωB97X-D3(BJ) structures, with a shared spin–orbit shift and, unless the value is vertical, zero-point energy. A member may never have been made. Each ion has the lowest form that any start reached. Other isomers weren't searched for, and may lie lower. Thresholds of attachment aren't checked against measurements."], "members": [{"member": "e⁻ + BH2(NCO) → BH2⁻ + NCO", "note": "The singlet of BH2⁻ lies too close to its triplet to be sure of its spin.", "ωB97M-V": 5.67, "PBE0-D3(BJ)": 5.47, "r²SCAN-D4": 5.24, "B2GP-PLYP-D3(BJ)": 5.81, "CCSD(T)": 5.61}, {"member": "e⁻ + AlH2(NCO) → AlH2⁻ + NCO", "ωB97M-V": 4.27, "PBE0-D3(BJ)": 4.2, "r²SCAN-D4": 4.22, "B2GP-PLYP-D3(BJ)": 4.51, "CCSD(T)": 4.25}, {"member": "e⁻ + SiH2(NCO) → SiH2⁻ + NCO", "ωB97M-V": 2.89, "PBE0-D3(BJ)": 2.94, "r²SCAN-D4": 2.88, "B2GP-PLYP-D3(BJ)": 3.15, "CCSD(T)": 2.9}, {"member": "e⁻ + PH2(NCO) → PH2⁻ + NCO", "ωB97M-V": 2.37, "PBE0-D3(BJ)": 2.41, "r²SCAN-D4": 2.27, "B2GP-PLYP-D3(BJ)": 2.52, "CCSD(T)": 2.32}, {"member": "e⁻ + AsH2(NCO) → AsH2⁻ + NCO", "ωB97M-V": 1.95, "PBE0-D3(BJ)": 2.0, "r²SCAN-D4": 1.88, "B2GP-PLYP-D3(BJ)": 2.14, "CCSD(T)": 1.95}, {"member": "e⁻ + SbH2(NCO) → SbH2⁻ + NCO", "ωB97M-V": 1.82, "PBE0-D3(BJ)": 1.85, "r²SCAN-D4": 1.77, "B2GP-PLYP-D3(BJ)": 2.04, "CCSD(T)": 1.87}], "agreement": {"margin": 0.05, "all methods": {"on_each_member's_sign": {"agree": 6, "disagree": 0}, "on_each_pair's_order": {"agree": 15, "disagree": 0}}, "PBE0-D3(BJ) against ωB97M-V": {"on_each_member's_sign": {"agree": 6, "disagree": 0}, "on_each_pair's_order": {"agree": 15, "disagree": 0}, "mean_difference": -0.0167, "mean_absolute_difference_as_percent_of_the_mean_size": 2.3, "mean_absolute_difference_in_changes_between_members_as_percent_of_their_mean_size": 6.1}, "r²SCAN-D4 against ωB97M-V": {"on_each_member's_sign": {"agree": 6, "disagree": 0}, "on_each_pair's_order": {"agree": 15, "disagree": 0}, "mean_difference": -0.118, "mean_absolute_difference_as_percent_of_the_mean_size": 3.7, "mean_absolute_difference_in_changes_between_members_as_percent_of_their_mean_size": 8.5}, "B2GP-PLYP-D3(BJ) against ωB97M-V": {"on_each_member's_sign": {"agree": 6, "disagree": 0}, "on_each_pair's_order": {"agree": 15, "disagree": 0}, "mean_difference": 0.2, "mean_absolute_difference_as_percent_of_the_mean_size": 6.3, "mean_absolute_difference_in_changes_between_members_as_percent_of_their_mean_size": 3.4}, "CCSD(T) against ωB97M-V": {"on_each_member's_sign": {"agree": 6, "disagree": 0}, "on_each_pair's_order": {"agree": 15, "disagree": 0}, "mean_difference": -0.0117, "mean_absolute_difference_as_percent_of_the_mean_size": 1.0, "mean_absolute_difference_in_changes_between_members_as_percent_of_their_mean_size": 2.8}}}]}